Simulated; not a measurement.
{"formula": "ScV4Ru5", "space_group": "P4/mmm", "property": "relaxed structure and formation energy", "method": {"name": "r²SCAN", "program": "dft", "known_error": "On magnetic metals in our tests, it missed measured formation enthalpies by 0.08 eV per atom and volumes by 2% on average. Its competing phases and elements may have used any of our builds. Put on one zero, their energies agreed within 0.13 meV per atom in nine of ten, but about one magnetic run in fifty ended in another state."}, "notes": ["A learned potential took the relaxation's first steps, and DFT finished it. No distortion of lower symmetry was looked for, except any that an order of spins or orbitals brings, so the crystal may be unstable against one.", "The hull is built from a list of measured and predicted phases of these elements, in the same method. Most of those were relaxed by a learned potential and then loosely by DFT, which in a few left the potential's cell as it was.", "In our tests the cohesive energies of 22 transition metals missed by 0.4 eV per atom on average, and a compound carries its elements' errors in proportion.", "The states at the Fermi level are averaged over about 0.1 eV.", "A label such as V1 counts that element's sites, in the structure's order.", "The formation energy is relative to hcp Sc (ferromagnetic in r²SCAN, unlike the real metal; the moments lower that metal by about 40 meV per Sc atom), bcc V and hcp Ru.", "Our list of phases has no other structure of this formula, so none was compared.", "r²SCAN can give a metal moments that are too large, or that the real one lacks, and can choose the wrong order."], "caution": "Some of these results are doubtful; see the notes after them.", "structure": {"cell": {"a": 3.021, "c": 15.287}, "sites": [["Sc", "1a", 0, 0, 0], ["V", "2g", 0, 0, 0.2058], ["V", "2g", 0, 0, 0.4022], ["Ru", "1d", 0.5, 0.5, 0.5], ["Ru", "2h", 0.5, 0.5, 0.1148], ["Ru", "2h", 0.5, 0.5, 0.3082]], "relaxed_in": "r²SCAN", "before_relaxation": {"source": "a calculated one from the Alexandria database", "space_group": "P4/mmm", "cell": {"a": 3.033, "c": 15.445}, "sites": [["Sc", "1a", 0, 0, 0], ["V", "2g", 0, 0, 0.2055], ["V", "2g", 0, 0, 0.4019], ["Ru", "1d", 0.5, 0.5, 0.5], ["Ru", "2h", 0.5, 0.5, 0.1146], ["Ru", "2h", 0.5, 0.5, 0.3092]]}}, "values": {"formation_energy_eV_per_atom": -0.385, "energy_above_hull_meV_per_atom": 21, "cohesive_energy_eV_per_atom": 5.8, "band_gap_eV": 0.0, "states_at_fermi_level_per_eV_per_atom": 0.91, "unenhanced_sommerfeld_coefficient_mJ_per_K2_per_mol_of_atoms": 2.14, "density_g_per_cm3": 8.97, "volume_Å3_per_atom": 13.95, "magnetic_order": "antiferromagnetic", "kind_of_order_is_decided_in_this_method": false, "net_moment_μB_per_formula_unit": 0.0, "dimensions_of_bonding": 3, "is_polar": false, "nearest_neighbours_Å": {"V–Ru": 2.55, "Sc–Ru": 2.76}, "neighbours": {"Sc": "8 Ru at 2.76 Å, 4 Sc at 3.02 Å and 2 V at 3.15 Å", "V1": "8 Ru (4 at 2.55 and 4 at 2.65 Å), 5 V (1 at 3.00 and 4 at 3.02 Å) and 1 Sc at 3.15 Å", "V2": "8 Ru (4 at 2.58 and 4 at 2.61 Å) and 6 V (1 at 2.99, 1 at 3.00 and 4 at 3.02 Å)", "Ru1": "8 V at 2.61 Å and 6 Ru (2 at 2.93 and 4 at 3.02 Å)", "Ru2": "4 V at 2.55 Å, 4 Sc at 2.76 Å and 5 Ru (1 at 2.96 and 4 at 3.02 Å)", "Ru3": "8 V (4 at 2.58 and 4 at 2.65 Å) and 6 Ru (1 at 2.93, 1 at 2.96 and 4 at 3.02 Å)"}, "lowest_mixture_of_other_formulas": [{"formula": "ScVRu2", "space_group": "P4/mmm", "share_of_atoms": 0.4, "formation_energy_eV_per_atom": -0.522, "structure_is_from": "OQMD"}, {"formula": "V5Ru3", "space_group": "Cmmm", "share_of_atoms": 0.3, "formation_energy_eV_per_atom": -0.367, "structure_is_from": "Alexandria"}, {"formula": "V3Ru5", "space_group": "Pbam", "share_of_atoms": 0.3, "formation_energy_eV_per_atom": -0.29, "structure_is_by_analogy": true}], "energy_above_that_mixture_meV_per_atom": 21}, "notes_on_the_results": {"notes": ["The magnetic order is undecided, since the lowest states are too close to rank with confidence."]}, "run_times": {"relaxation_and_ground_state": ["The learned potential PET-OMat, first guess at the structure, which DFT may not use (10 atoms): 8 s on 4 vCPUs (AMD EPYC).", "r²SCAN single point, 10 runs (10 atoms): from 9 s (324 k-points, light settings) to 36 s (324 k-points, spin-polarised, light settings) on 4 vCPUs (AMD EPYC), summing to 4.0 min.", "r²SCAN single point, 10 runs (spin-polarised): from 8 s (20 atoms, 162 k-points, light settings) to 67 s (40 atoms, 128 k-points, light settings) on 16 vCPUs (AMD EPYC), summing to 5.2 min.", "r²SCAN relaxation (10 atoms, 288 k-points, spin-polarised, 5 steps): 16 s on 16 vCPUs (AMD EPYC).", "r²SCAN single point (10 atoms, 324 k-points, spin-polarised, light settings): 3.1 min on 4 vCPUs (AMD EPYC).", "r²SCAN single point, 13 runs (20 atoms, spin-polarised, light settings): from 18 s (196 k-points) to 1.9 min (162 k-points) on 16 vCPUs (AMD EPYC), summing to 14 min.", "r²SCAN single point with band energies (20 atoms, 338 k-points, bands at 120 k-points, spin-polarised): 39 s on 16 vCPUs (AMD EPYC).", "Together these used 5.8 vCPU-hours."]}}